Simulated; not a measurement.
{"formula": "CaMgF4", "space_group": "P4/nbm", "property": "refractive index and optical absorption", "method": {"name": "r²SCAN by independent particles, moved to HSE06's gap, without excitons, local fields, phonons or spin–orbit coupling", "program": "dft", "known_error": "In our tests on 54 crystals with direct gaps over 1.2 eV, it missed the refractive index measured below the gap by 3% on average, while Abbe numbers were about a quarter too high, and absorption near the edge was often only half the measured."}, "notes": ["The onsets rest on HSE06's gap, which is too narrow in such halides, and leave out excitons, which lower a real edge and so take back part of that error. In our tests on five, that gap lay from 1.5 eV under the measured edge of absorption to 0.3 above it.", "The remaining notes are on the crystal's structure and ground state.", "The gap of a halide in r²SCAN is typically 25 to 35% too narrow, by our tests."], "caution": "The crystal's structure or ground state is in some doubt; see the notes after the results.", "values": {"refractive_index_at_long_wavelengths": 1.43, "electronic_permittivity": 2.03, "refractive_index_at_589_nm": 1.43, "birefringence_at_long_wavelengths": 0.002, "birefringence_at_589_nm": 0.002, "abbe_number": 110, "onset_of_direct_absorption_at_1_per_μm_eV": 9.35, "onset_above_band_gap_eV": 0.02, "onset_of_direct_absorption_at_10_per_μm_eV": 9.97, "direct_absorption_at_589_nm_per_μm": 0, "efficiency_of_an_ideal_solar_cell_0.5_μm_thick_by_direct_absorption_percent": 0.0}, "structure": {"origin_choice": 2, "cell": {"a": 5.349, "c": 5.132}, "sites": [["Ca", "2a", 0.25, 0.25, 0], ["Mg", "2d", 0.75, 0.25, 0.5], ["F", "8m", 0.0581, 0.9419, 0.2551]], "relaxed_in": "r²SCAN", "starting_structure": "a calculated one from the Alexandria database"}, "ground_state": {"method": "r²SCAN", "program": "dft", "energy_above_hull_meV_per_atom": 55, "magnetic_order": "none"}, "notes_on_the_results": {"notes": ["Every transition is moved up by 1.40 eV, which makes the least direct gap 9.33 eV, as in HSE06. That is also its band gap.", "The transition across r²SCAN's least direct gap, at Γ, is allowed: its Kane energy 2|p|²/m is 3.66 eV, as a mean over polarisations (5.5 across c and 0.00 along c). That is summed over the 2 transitions within about 0.03 eV of the lowest. Another strong transition lies only 0.08 eV higher, and isn't counted.", "Some polarisation reaches 1 per μm at 9.33 eV, and at 9.42 eV all of them do, a spread of 0.09 eV. By axis, it is first reached at 9.33 eV across c and 9.42 eV along c.", "Up to 16 eV, the mean ε₂, smoothed by 0.1 eV, has a peak of 3.3 at 13.3 eV.", "The remaining notes are on the crystal's structure and ground state.", "Another structure of this formula, one from Alexandria in space group C2/c, lies 18 meV per atom below the crystal."]}, "run_times": {"this_property": ["HSE06 single point with band energies (12 atoms, 36 k-points, bands at 4 k-points): 7 s on 16 vCPUs (AMD EPYC).", "r²SCAN single point with independent-particle optics (12 atoms, 108 k-points, 99 bands, k·p interpolation between the k-points): 42 s on 4 vCPUs (AMD EPYC).", "r²SCAN single point with independent-particle optics (12 atoms, 108 k-points, 1 k-point for the optics, 38 empty bands): 9 s on 4 vCPUs (AMD EPYC).", "Together these used 5.3 vCPU-minutes."]}}